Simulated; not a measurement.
{"formula": "Ba2Au4InSn3", "space_group": "P-4m2", "property": "orbital make-up of the electronic states", "method": {"name": "r²SCAN, with Löwdin's projections of the states", "program": "our DFT code", "known_error": "In our tests on 61 crystals, our DFT code and VASP agreed within 0.05 eV on a centre and 1 point on a share nine times in ten, but another choice of orbitals often changes a share by 10 to 60% of itself, and typically moves a centre by 0.1 eV, or by 0.3 for an early metal's d and 0.7 for a metal's p."}, "notes": ["Our DFT code projects the states on free atoms' orbitals, made orthogonal by Löwdin's method, and our own script averages over energy, so counts and shares are approximate.", "A shell's centre is the mean energy of the middle 80% of its filled states, over all its element's atoms, and its marks are the means around their 10% and 90% points. Its count includes its share of the bonds, so a formally empty shell has one too.", "Energies are from the Fermi level, and states are counted down to −12 eV, or −17 for Ba 5p, In 5s, In 5p, Sn 5s and Sn 5p. A shell may have gaps between its marks, so its centre is a mean and needn't be a level. Weight in a distant band can pull a mark far out, and the centre too.", "Densities of states are of both spins, and are converged to about 5%, except beside narrow peaks and in dips. Those at the Fermi level are averaged over about 0.1 eV, so beside a steep edge they take in its tail.", "The rest of the states lies in shells that aren't named, such as most elements' outer s, or in no orbital, as between the atoms. Most metals' empty p shells aren't projected on, so their neighbours' counts and shares take in part of that weight.", "The empty d shell of Ba is projected on for the shares, and not for the counts.", "The d shell of Ba is wide enough to take in part of the neighbours' states, so its weight at the Fermi level can be too high.", "These states are calculated without spin–orbit coupling, which would split Au 5d, Ba 5p, In 5p and Sn 5p."], "values": {"filled_shells": {"Ba 5p": {"electrons_per_atom": 6.0, "centre_eV": -13.68, "lower_mark_eV": -13.8, "upper_mark_eV": -13.2}, "Au 5d": {"electrons_per_atom": 9.7, "centre_eV": -4.79, "lower_mark_eV": -5.6, "upper_mark_eV": -3.6}, "In 5s": {"electrons_per_atom": 1.4, "centre_eV": -5.32, "lower_mark_eV": -8.2, "upper_mark_eV": -1.5}, "In 5p": {"electrons_per_atom": 2.3, "centre_eV": -2.93, "lower_mark_eV": -7.9, "upper_mark_eV": -0.3}, "Sn 5s": {"electrons_per_atom": 1.6, "centre_eV": -7.31, "lower_mark_eV": -9.1, "upper_mark_eV": -2.2}, "Sn 5p": {"electrons_per_atom": 3.2, "centre_eV": -2.76, "lower_mark_eV": -6.1, "upper_mark_eV": -0.4}}, "states_at_the_fermi_level_per_eV_per_atom": 0.43, "mean_states_per_eV_per_atom_in_ranges_from_the_fermi_level": {"−1.5 to 0 eV": 0.48, "−0.3 to 0 eV": 0.47, "0 to 0.3 eV": 0.41, "0 to 1.5 eV": 0.33}, "shares_at_the_fermi_level_percent": {"Sn 5p": 38, "Ba 5d": 24, "In 5p": 12, "Au 5d": 10, "Sn 5s": 3, "In 5s": 2, "the rest": 11}, "states_at_the_fermi_level_per_eV_per_atom_of_its_element": {"Ba 5d": 0.51, "Au 5d": 0.1, "In 5s": 0.098, "In 5p": 0.5, "Sn 5s": 0.049, "Sn 5p": 0.54}}, "structure": {"cell": {"a": 4.828, "c": 11.271}, "sites": [["Ba", "2g", 0, 0.5, 0.2419], ["Au", "1a", 0, 0, 0], ["Au", "1b", 0.5, 0.5, 0], ["Au", "2g", 0, 0.5, 0.631], ["In", "1c", 0.5, 0.5, 0.5], ["Sn", "1d", 0, 0, 0.5], ["Sn", "2g", 0, 0.5, 0.8753]], "relaxed_in": "r²SCAN", "starting_structure": "a calculated one from the Alexandria database"}, "ground_state": {"method": "r²SCAN", "program": "our DFT code", "energy_above_hull_meV_per_atom": 0, "magnetic_order": "none"}, "notes_on_the_results": {"notes": ["Within 1.5 eV of the Fermi level the density of states, per eV and atom and averaged over about 0.1 eV, is highest (0.57) at −0.85 eV. It stays above half of that from −2.38 to +1.23 eV, which reaches beyond those 1.5 eV. Within 1.5 eV of the Fermi level it is lowest (0.15) at +1.45 eV."]}, "run_times": {"this_property": ["Our DFT code, r²SCAN single point with density of states, 2 runs (10 atoms, 256 k-points, 1,176-point k-mesh for the density of states): 42 to 49 s each on 16 vCPUs (AMD EPYC).", "Of these, the runs added for the analysis of the shells (methods run: r²SCAN) used 11 vCPU-minutes.", "Of these, the runs added for the analysis of the Fermi level (methods run: r²SCAN) used 13 vCPU-minutes.", "A calculation may also rest on runs that weren't added for it."]}}